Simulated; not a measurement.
{"formula": "SrAlF6", "space_group": "R-3m", "property": "orbital make-up of the electronic states", "method": {"name": "r²SCAN, with Löwdin's projections of the states", "program": "our DFT code", "known_error": "In our tests on 61 crystals, our DFT code and VASP agreed within 0.05 eV on a centre and 1 point on a share nine times in ten, but another choice of orbitals often changes a share by 10 to 60% of itself, and typically moves a centre by 0.1 eV, or by 0.3 for an early metal's d and 0.7 for a metal's p."}, "notes": ["Our DFT code projects the states on free atoms' orbitals, made orthogonal by Löwdin's method, and our own script averages over energy, so counts and shares are approximate.", "A shell's centre is the mean energy of the middle 80% of its filled states, over all its element's atoms, and its marks are the means around their 10% and 90% points. Its count includes its share of the bonds, so a formally empty shell has one too.", "What a shell has below the lowest energy that is counted, as in the 2s bands of N, O and F, is left out, so its count can be short.", "Energies are from the Fermi level, and states are counted down to −12 eV. A shell may have gaps between its marks, so its centre is a mean and needn't be a level. Weight in a distant band can pull a mark far out, and the centre too.", "Densities of states are of both spins, and are converged to about 5%, except beside narrow peaks and in dips. Those at the Fermi level are averaged over about 0.1 eV, so beside a steep edge they take in its tail.", "Most metals' empty p shells aren't projected on, so their neighbours' counts and shares take in part of that weight.", "The empty d shell of Sr is projected on for the shares, and not for the counts.", "The d shell of Sr is wide enough to take in part of the neighbours' states, so its weight at the Fermi level can be too high.", "The remaining notes are on the crystal's structure and ground state.", "r²SCAN can give a metal moments that are too large, or that the real one lacks, and can choose the wrong order."], "caution": "The crystal's structure or ground state is in some doubt; see the notes after the results.", "values": {"filled_shells": {"Al 3p": {"electrons_per_atom": 0.4, "centre_eV": -3.04, "lower_mark_eV": -3.5, "upper_mark_eV": -1.8}, "F 2p": {"electrons_per_atom": 5.6, "centre_eV": -1.81, "lower_mark_eV": -3.5, "upper_mark_eV": -0.5}}, "states_at_the_fermi_level_per_eV_per_atom": 0.49, "mean_states_per_eV_per_atom_in_ranges_from_the_fermi_level": {"−1.5 to 0 eV": 1.27, "−0.3 to 0 eV": 0.65, "0 to 0.3 eV": 0.3, "0 to 1.5 eV": 0.087}, "shares_at_the_fermi_level_percent": {"F 2p": 99}, "states_at_the_fermi_level_per_eV_per_atom_of_its_element": {"Sr 4d": 0.01, "Al 3p": 0.006, "F 2p": 0.64}}, "structure": {"cell": {"a": 6.955, "c": 6.902}, "sites": [["Sr", "3a", 0, 0, 0], ["Al", "3b", 0, 0, 0.5], ["F", "18h", 0.1184, 0.8816, 0.6577]], "relaxed_in": "r²SCAN", "starting_structure": "a calculated one from the Alexandria database"}, "ground_state": {"method": "r²SCAN", "program": "our DFT code", "energy_above_hull_meV_per_atom": 94, "magnetic_order": "ferromagnetic", "kind_of_order_is_decided_in_this_method": false}, "notes_on_the_results": {"notes": ["Within 1.5 eV of the Fermi level the density of states, per eV and atom and averaged over about 0.1 eV, is highest (1.96) at −1.20 eV. It stays above half of that from −2.08 to −0.53 eV, which reaches beyond those 1.5 eV. Within 1.5 eV of the Fermi level it is lowest (0.000) at the upper end of that range.", "The remaining notes are on the crystal's structure and ground state.", "The magnetic order is undecided, since the lowest states are too close to rank with confidence.", "The crystal's carriers and moments are those of holes in its anions' p bands. A functional without exact exchange spreads such holes too far, and so can a hybrid on the same symmetric structure. A real crystal would probably trap them, on single anions or in bonds between two, and not be a magnetic metal."]}, "run_times": {"this_property": ["Our DFT code, r²SCAN single point with density of states, 2 runs (8 atoms, 8×8×8 k-mesh, 15×15×15 k-mesh for the density of states, spin-polarised): 18 to 20 s each on 16 vCPUs (AMD EPYC).", "Of these, the runs added for the analysis of the shells (methods run: r²SCAN) used 4.8 vCPU-minutes.", "Of these, the runs added for the analysis of the Fermi level (methods run: r²SCAN) used 5.3 vCPU-minutes.", "A calculation may also rest on runs that weren't added for it."]}}